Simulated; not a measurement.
{"formula": "KPbTbBr6", "space_group": "P-31c", "property": "refractive index and optical absorption", "method": {"name": "r²SCAN+rVV10 by independent particles, moved to HSE06's gap, without excitons, local fields, phonons or spin–orbit coupling", "program": "our DFT code", "known_error": "We have no test with 4f electrons held in the core, and in our tests on 54 other crystals with direct gaps over 1.2 eV, it missed the refractive index measured below the gap by 3% on average."}, "notes": ["The 4f electrons of Tb are held in the core, so every transition from or to them is missing, and the real crystal can absorb light below these onsets.", "The onsets share the error of HSE06's gap. In our tests on ten halides of Tl or Pb, HSE06 without spin–orbit coupling missed the measured gap by 0.3 eV on average, either way.", "In our tests on five halides of Tl or Pb, HSE06's gap with the coupling was 0.4 to 1.0 eV narrower than the measured one.", "Coordinates of k are in the reciprocal axes of the conventional cell.", "The remaining notes are on the crystal's structure and ground state.", "Tb is calculated as trivalent, with its 4f electrons held in the core, so their moment and levels are left out. Its PAW file is pslibrary's, regenerated with an added f projector that was set by agreement with VASP.", "The gap in r²SCAN+rVV10 is usually too narrow, but the 4f levels that are left out, above all Pr's and Tb's, can really lie inside a wide gap, and make the real one narrower still.", "With spin–orbit coupling a gap in r²SCAN+rVV10 is usually too narrow, so it needn't be nearer the real one than the gap without.", "The ground state's values with spin–orbit coupling are our DFT code's without it, plus the changes that VASP finds in r²SCAN, since our DFT code can't add it with our PAW files that hold 4f electrons in the core."], "caution": "Some of these results are doubtful; see the notes after them.", "structure": {"cell": {"a": 7.546, "c": 13.395}, "sites": [["K", "2b", 0, 0, 0], ["Pb", "2c", "1/3", "2/3", 0.25], ["Tb", "2d", "2/3", "1/3", 0.25], ["Br", "12i", 0.0215, 0.374, 0.6282]], "relaxed_in": "r²SCAN+rVV10", "starting_structure": "a calculated one from the Alexandria database"}, "values": {"refractive_index_at_long_wavelengths": 1.88, "electronic_permittivity": 3.54, "refractive_index_at_589_nm": 1.94, "refractive_index_at_589_nm_by_polarisation": {"across c": 1.96, "along c": 1.9}, "birefringence_at_long_wavelengths": 0.049, "birefringence_at_589_nm": 0.058, "abbe_number": 22, "onset_of_direct_absorption_at_1_per_μm_eV": 5.15, "onset_above_band_gap_eV": 0.14, "onset_of_direct_absorption_at_10_per_μm_eV": 5.15, "direct_absorption_at_589_nm_per_μm": 0, "efficiency_of_an_ideal_solar_cell_0.5_μm_thick_by_direct_absorption_percent": 0.0}, "ground_state": {"method": "r²SCAN+rVV10", "program": "our DFT code", "energy_above_hull_meV_per_atom": 31, "magnetic_order_without_4f_moments": "none"}, "notes_on_the_results": {"notes": ["Every transition is moved up by 0.55 eV, which makes the least direct gap 5.15 eV, as in HSE06. The band gap in HSE06 is 5.01 eV, and without phonons nothing is absorbed between the two.", "The transition across r²SCAN+rVV10's least direct gap, at a point near k = (0.24, 0.24, 0.22), is allowed: its Kane energy 2|p|²/m is 1.86 eV, as a mean over polarisations (2.7 across c and 0.25 along c). That is summed over the 2 transitions within about 0.03 eV of the lowest. Another strong transition lies only 0.06 eV higher, and isn't counted.", "Up to 12 eV, the mean ε₂, smoothed by 0.1 eV, has peaks of 7.3 at 5.3 eV, 6.8 at 6.4 eV and 3.6 at 8.3 eV.", "Spin–orbit coupling, which is left out, narrows the least direct gap by an estimated 0.85 eV, and may move the onsets by as much.", "The remaining notes are on the crystal's structure and ground state.", "The ground state's band edges weren't searched for again with spin–orbit coupling, so its gap with that may be too wide."]}, "run_times": {"this_property": ["Our DFT code, HSE06 single point with band energies (18 atoms, 12 k-points, bands at 5 k-points): 3.4 min on 16 vCPUs (Intel Xeon).", "Our DFT code, r²SCAN+rVV10 single point with independent-particle optics (18 atoms, 48 k-points, 198 bands, k·p interpolation between the k-points): 2.8 min on 4 vCPUs (Intel Xeon).", "Our DFT code, r²SCAN+rVV10 single point with independent-particle optics (18 atoms, 48 k-points, 1 k-point for the optics, 70 empty bands): 83 s on 4 vCPUs (Intel Xeon).", "Together these used 70 vCPU-minutes."]}}